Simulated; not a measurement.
{"formula": "OsAl2", "space_group": "I4/mmm", "property": "relaxed structure and ground state", "method": {"name": "SCAN", "program": "VASP 6.6.1", "in_general": "The crystal is relaxed with density functional theory in VASP, a plane-wave PAW code, using SCAN, a meta-GGA functional, with spin. DFT starts from a learned potential's guess (PET-MAD or PET-OMat) where that lies near the starting structure, and from the starting structure too where the guess goes far. A few collinear magnetic orders are tried wherever a moment survives, and the relaxation keeps the starting symmetry unless such an order lowers it. All this is at 0 K, for perfectly ordered crystals, without zero-point energy, spin–orbit coupling, a Hubbard U or long-range dispersion forces. VASP gives the energies, forces and stresses, and our own optimiser moves the atoms and the cell, with the stress corrected for the finite cutoff."}, "values": {"volume_Å3_per_atom": 13.62, "density_g_per_cm3": 9.92, "formation_energy_eV_per_atom": -0.699, "band_gap_eV": 0.28, "least_direct_gap_eV": 1.35, "magnetic_order": "none"}, "structure": {"cell": {"a": 3.136, "c": 8.306}, "sites": [["Os", "2a", 0, 0, 0], ["Al", "4e", 0, 0, 0.3394]], "relaxed_in": "SCAN", "starting_structure": "a calculated one from the Materials Project", "before_relaxation": {"space_group": "I4/mmm", "cell": {"a": 3.155, "c": 8.303}, "sites": [["Os", "2a", 0, 0, 0], ["Al", "4e", 0, 0, 0.3387]]}}, "notes_on_the_results": {"notes": ["Relaxed OsAl₂: space group I4/mmm, 3 atoms in the primitive cell, 13.62 Å³ per atom, 9.92 g/cm³", "Neighbours: Os has 10 Al (8 at 2.59 and 2 at 2.82 Å) and 4 Os at 3.14 Å. Al has 5 Os (4 at 2.59 and 1 at 2.82 Å) and 5 Al at 2.67 Å.", "Formation energy: −0.699 eV per atom, from hcp Os (space group P6_3/mmc) and fcc Al (space group Fm-3m).", "Magnetism: no moments survive from a start with parallel spins.", "Band gap (SCAN): 0.28 eV, indirect, from a point near k = (0.22, 0.22, 0) to a point near k = (0.31, 0.31, 1). The least direct gap is 1.35 eV, at a point near k = (0.5, 0.37, 0.5). Here k is in the reciprocal axes of the conventional cell."]}, "run_times": {"this_calculation": ["VASP, SCAN single point, 2 runs (3 atoms): 21 s (512 k-points) and 25 s (128 k-points, spin-polarised, light settings) on 4 vCPUs (Intel Xeon).", "The learned potential PET-OMat, finite-difference Hessian to precondition DFT's relaxation, 2 runs (3 atoms): 7 to 9 s each on 4 vCPUs (AMD EPYC).", "VASP, SCAN relaxation, 2 runs (3 atoms): 58 s (200 k-points, 4 steps) and 63 s (512 k-points, 3 steps) on 4 vCPUs (Intel Xeon).", "VASP, SCAN single point with band energies (3 atoms, 512 k-points, bands at 384 k-points): 1.8 min on 4 vCPUs (Intel Xeon).", "Together these used 19 vCPU-minutes."]}}